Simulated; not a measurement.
{"material": "amorphous Ta₇₀Si₃₀ oxide", "family": "optical oxide films and glasses", "design": {"base": "Ta", "second": "Si", "second_percent": 30, "third": null, "third_percent": 0, "fourth": null, "fourth_percent": 0}, "nominal_atomic_percent": {"O": 70.15, "Si": 8.96, "Ta": 20.9}, "method": "One cell of this glass, which learned potentials quenched from the melt and DFT then relaxed. One cell's values scatter about the glass's. Springs kept the hot anions from pairing. So fast a quench leaves more disorder than a real glass has, and the composition may really crystallise or unmix. VASP then calculated the cells in r²SCAN+rVV10 at one k-point, without spin. A cell counts as relaxed if no force is over 0.15 eV/Å. A learned potential proposes how the ions follow a strain or a field, and directions in which it slides are pinned. That can leave one cell's modulus a fifth too high. The moduli are Voigt's averages, an upper bound. Neighbours are counted within 1.32 times the cation's usual distance to its three nearest anions, and their means are over the cations. The mean bond length averages each kind of bond's median. The formation energy is from the elements' crystals and molecules, whose runs had their own cutoff and k-meshes, with no correction. The electrons' responses are plain r²SCAN's. The spectrum is of independent electrons on a finer mesh, with the empty bands raised by HSE06's shift. Tauc's line is fitted where α is 30,000 to 200,000 per cm, and no gap is given where it ends well below the cells' lowest transitions. The index is at 633 nm, from ε∞ in a finite field, with that spectrum's dispersion.", "check_against_measurements": {"summary": "Against measurements on dense films and bulk glasses of oxides and oxynitrides, this method's mean error, and its root-mean-square error in a change, were: density 1% low and 5% (45 cases); Young's modulus 18% low and 21% (29 cases); index 1% high and 3% (34 cases); dielectric constant κ 3% low and 37% (76 cases); Tauc gap 13% low and 23% (31 cases, and 1 with no value). Over amorphous materials of all sorts, they were 1% high and 2% for 50 bond lengths, and 1% high and 13% for 53 coordination numbers. No formation energy or thermal conductivity was compared.", "properties": {"density": {"bar": "met", "least_change_taken_as_resolved": "12%"}, "Young's modulus": {"bar": "missed, with an error in a change of 21% (23% among films), against a bar of 11% and 64% for predicting no change", "least_change_taken_as_resolved": "26%"}, "refractive index": {"bar": "missed, with an error in a change of 4.1% among films, against a bar of 3.5% and 19% for predicting no change", "least_change_taken_as_resolved": "7%"}, "dielectric constant κ": {"bar": "missed, with an error in a change of 37% (45% among films), against a bar of 15% and 90% for predicting no change", "least_change_taken_as_resolved": "57%"}, "Tauc gap": {"bar": "missed, with an error in a change of 23%, against a bar of 9% and 39% for predicting no change", "least_change_taken_as_resolved": "26%"}, "mean bond length": {"bar": "missed, with an error in a change of 2.7% among films, against a bar of 2% and 22% for predicting no change", "least_change_taken_as_resolved": "4%"}, "mean coordination number": {"bar": "missed, with an error in a change of 13% (15% among films), against a bar of 10% and 69% for predicting no change", "least_change_taken_as_resolved": "17%"}}}, "atoms_in_the_cell": {"O": 68, "Si": 9, "Ta": 20}, "density_g_per_cm3": 5.915, "youngs_modulus_gpa": 89.697, "mean_coordination": 5.069, "mean_bond_length_angstrom": 1.858, "formation_energy_ev_per_atom": -3.009, "static_dielectric_constant": 13.963, "refractive_index": 1.925, "tauc_gap_ev": 4.874, "bulk_modulus_gpa": 63.358, "shear_modulus_gpa": 35.48, "electronic_dielectric_constant": 3.572, "hse06_gap_between_levels_at_gamma_ev": 4.91, "failures": [], "structure_from_the_learned_potential": {"cubic_cell_side_angstrom": 11.225, "positions_angstrom": {"O": [[2.059, 7.524, 8.268], [7.388, 8.183, 6.749], [0.712, 3.237, 0.087], [8.923, 1.045, 7.783], [7.239, 4.216, 11.208], [2.675, 3.503, 1.791], [8.064, 0.57, 2.994], [4.245, 0.229, 9.899], [3.048, 2.105, 7.63], [7.508, 9.244, 1.886], [5.898, 0.585, 1.863], [9.076, 2.916, 3.77], [4.84, 5.144, 2.398], [2.075, 0.992, 5.488], [10.921, 10.926, 9.363], [1.016, 9.834, 7.119], [3.595, 3.115, 5.209], [10.644, 4.854, 4.534], [5.652, 9.967, 3.836], [2.853, 6.106, 1.13], [4.431, 8.51, 0.044], [6.47, 10.571, 10.776], [5.816, 2.683, 3.705], [5.824, 1.43, 8.031], [0.222, 5.492, 9.969], [4.005, 7.852, 2.772], [6.328, 8.747, 9.009], [1.605, 10.866, 3.32], [7.515, 3.647, 8.556], [8.416, 8.835, 4.331], [5.166, 5.931, 10.741], [0.223, 8.3, 10.079], [9.504, 7.457, 2.121], [0.257, 7.046, 3.946], [8.439, 5.772, 3.693], [7.729, 6.403, 9.452], [2.55, 5.134, 3.804], [10.67, 1.089, 2.584], [8.886, 8.847, 10.317], [0.471, 5.967, 6.935], [0.316, 10.186, 1.122], [4.627, 7.914, 6.223], [3.033, 2.427, 10.545], [9.176, 11.057, 0.377], [0.386, 3.324, 8.684], [9.587, 3.583, 10.341], [9.001, 9.739, 7.697], [7.024, 0.081, 5.475], [0.646, 5.213, 2.003], [5.349, 5.203, 5.223], [5.057, 3.574, 9.4], [1.281, 3.495, 6.184], [6.265, 7.428, 4.345], [7.849, 5.593, 6.147], [5.715, 5.88, 7.937], [9.858, 3.645, 6.668], [6.5, 6.954, 1.695], [9.828, 7.312, 8.141], [0.122, 1.423, 7.05], [4.088, 0.706, 3.926], [3.192, 9.807, 5.149], [8.626, 2.318, 1.254], [1.742, 1.126, 1.226], [2.271, 7.359, 5.642], [3.813, 9.494, 8.296], [9.893, 10.712, 5.616], [9.419, 4.785, 1.433], [7.481, 2.957, 5.803]], "Si": [[2.225, 5.039, 2.154], [2.725, 11.217, 4.418], [11.136, 3.899, 10.101], [8.693, 3.74, 0.462], [0.725, 0.209, 2.08], [9.177, 1.737, 2.689], [0.026, 3.035, 7.157], [2.082, 2.556, 0.592], [2.521, 2.402, 6.12]], "Ta": [[1.127, 5.959, 5.155], [6.216, 6.605, 6.336], [4.971, 9.666, 9.904], [10.603, 10.975, 7.403], [8.207, 9.875, 5.83], [6.402, 4.946, 9.631], [4.646, 8.544, 4.331], [8.139, 8.096, 8.779], [7.757, 7.579, 2.938], [4.205, 1.942, 9.098], [7.481, 2.156, 7.494], [7.462, 10.86, 1.091], [10.502, 9.827, 10.777], [4.657, 6.777, 1.106], [6.001, 0.749, 3.706], [8.811, 4.263, 5.164], [0.298, 6.891, 8.734], [10.265, 5.852, 2.78], [4.614, 4.149, 3.95], [2.645, 8.777, 7.016]]}}, "structure_relaxed_by_dft": {"cubic_cell_side_angstrom": 11.166, "positions_angstrom": {"O": [[1.985, 7.46, 8.269], [7.233, 8.189, 6.656], [0.679, 3.246, 0.131], [8.918, 1.103, 7.776], [7.2, 4.144, 11.157], [2.743, 3.612, 1.732], [8.056, 0.458, 3.123], [4.15, 0.266, 9.882], [3.045, 2.147, 7.525], [7.374, 9.197, 1.942], [5.88, 0.504, 1.998], [9.028, 2.826, 3.799], [4.808, 5.251, 2.393], [2.065, 0.961, 5.416], [10.801, 10.784, 9.248], [0.934, 9.758, 7.015], [3.546, 3.041, 5.041], [10.636, 4.708, 4.424], [6.105, 9.936, 4.418], [2.879, 6.277, 1.164], [4.372, 8.526, 11.16], [6.42, 10.572, 10.726], [5.808, 2.714, 3.617], [5.777, 1.405, 8.029], [11.13, 5.403, 9.903], [4.252, 8.13, 2.701], [6.279, 8.745, 8.946], [1.661, 10.734, 3.28], [7.418, 3.576, 8.445], [8.465, 8.701, 4.319], [5.196, 5.946, 10.668], [0.177, 8.157, 10.127], [9.473, 7.351, 2.003], [0.162, 6.97, 3.984], [8.414, 5.696, 3.657], [7.747, 6.355, 9.308], [2.538, 5.166, 3.78], [10.649, 1.038, 2.596], [8.796, 8.837, 10.203], [0.4, 5.842, 6.94], [0.434, 10.182, 1.033], [4.555, 7.757, 6.126], [2.959, 2.467, 10.458], [9.168, 10.925, 0.484], [0.385, 3.246, 8.648], [9.492, 3.306, 10.313], [8.757, 9.785, 7.553], [7.091, 0.512, 5.675], [0.7, 5.283, 1.907], [5.307, 5.122, 5.214], [5.021, 3.57, 9.387], [1.263, 3.485, 6.119], [6.265, 7.314, 4.287], [7.88, 5.645, 6.129], [5.65, 5.817, 7.902], [9.784, 3.608, 6.63], [6.548, 6.881, 1.633], [9.824, 7.478, 7.987], [0.123, 1.395, 6.95], [4.184, 0.538, 3.979], [3.201, 9.703, 5.161], [8.46, 2.151, 1.319], [1.814, 1.219, 1.343], [2.168, 7.281, 5.659], [3.76, 9.465, 8.194], [9.716, 10.7, 5.523], [9.409, 4.568, 1.452], [7.34, 3.107, 5.74]], "Si": [[2.277, 5.139, 2.121], [2.743, 11.091, 4.404], [11.0, 3.791, 10.055], [8.608, 3.561, 0.486], [0.79, 0.206, 2.067], [9.145, 1.631, 2.745], [0.017, 3.002, 7.114], [2.08, 2.614, 0.607], [2.498, 2.386, 6.025]], "Ta": [[1.064, 5.86, 5.156], [6.19, 6.515, 6.293], [4.906, 9.674, 9.805], [10.441, 10.929, 7.295], [7.99, 9.877, 5.692], [6.422, 4.898, 9.547], [4.792, 8.584, 4.382], [8.069, 8.091, 8.66], [7.775, 7.522, 2.908], [4.152, 1.968, 9.037], [7.408, 2.07, 7.334], [7.401, 10.806, 1.111], [10.455, 9.742, 10.722], [4.707, 6.862, 1.049], [6.069, 0.837, 3.828], [8.761, 4.249, 5.123], [0.227, 6.823, 8.701], [10.239, 5.759, 2.709], [4.57, 4.165, 3.867], [2.534, 8.706, 6.971]]}}, "run_times": ["melt and quench on the learned potential PET-MAD-S 1.6 (with VASP's single points, to correct its pressure), 6 runs (97 to 104 atoms): 3,472 to 9,896 s each on 4 vCPUs (AMD EPYC, Intel Xeon).", "r²SCAN+rVV10 relaxation in VASP, 6 runs (97 to 104 atoms): 358 to 1,567 s each on 16 vCPUs (AMD EPYC, Intel Xeon).", "r²SCAN response to a field in VASP, 4 runs (97 to 104 atoms): 1,051 to 2,190 s each on 16 vCPUs (AMD EPYC, Intel Xeon).", "r²SCAN+rVV10 force constants in VASP, 4 runs (97 to 104 atoms): 656 to 841 s each on 16 vCPUs (AMD EPYC, Intel Xeon).", "r²SCAN+rVV10 elastic constants in VASP, 6 runs (97 to 104 atoms): 760 to 1,418 s each on 16 vCPUs (AMD EPYC, Intel Xeon).", "HSE06 levels in VASP, 4 runs (97 to 104 atoms): 183 to 288 s each on 16 vCPUs (AMD EPYC, Intel Xeon).", "r²SCAN optical spectrum in VASP, 4 runs (97 to 104 atoms): 427 to 1,349 s each on 16 vCPUs (AMD EPYC, Intel Xeon)."]}